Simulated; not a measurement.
{"formula": "Sr2Hf3S8", "space_group": "C2/m", "property": "electric field gradients and quadrupole couplings", "method": {"name": "r²SCAN+rVV10", "program": "dft", "known_error": "In our tests on 74 crystals, 83 quadrupole couplings of various elements lay typically 10% from the measured ones, and within 25% four times in five, though small ones can be far off."}, "notes": ["The gradients are for atoms at rest. Vzz is the tensor's principal value of largest size. A coupling is the size of eQVzz/h, for the isotope's tabulated quadrupole moment Q (Stone, IAEA, INDC(NDS)-0833, 2021). A site's number counts its element's sites in the structure's order.", "Spin–orbit coupling is left out, which can move the gradients at and beside Hf. In our tests it moved some heavy elements' by next to nothing, and Bi's in Bi₂Se₃ by over half.", "The remaining notes are on the crystal's structure and ground state.", "The gap in r²SCAN+rVV10 is typically 20 to 30% too narrow, by our tests."], "structure": {"cell": {"a": 14.247, "b": 7.526, "c": 6.453, "beta": 108.59}, "sites": [["Sr", "4i", 0.2624, 0, 0.8335], ["Hf", "2a", 0, 0, 0], ["Hf", "4h", 0, 0.2627, 0.5], ["S", "4i", 0.1033, 0, 0.402], ["S", "4i", 0.3878, 0, 0.5468], ["S", "8j", 0.1049, 0.2332, 0.8981]], "relaxed_in": "r²SCAN+rVV10", "starting_structure": "a calculated one from the Alexandria database"}, "values": {"sites": {"Sr": {"Vzz_1e21_V_per_m2": -5.15, "asymmetry": 0.1, "isotope": "87Sr", "quadrupole_coupling_size_MHz": 38.0, "highest_NQR_line_MHz": 6.33}, "Hf1": {"Vzz_1e21_V_per_m2": 8.86, "asymmetry": 0.43, "isotope": "177Hf", "quadrupole_coupling_size_MHz": 722, "highest_NQR_line_MHz": 152}, "Hf2": {"Vzz_1e21_V_per_m2": -7.25, "asymmetry": 0.74, "isotope": "177Hf", "quadrupole_coupling_size_MHz": 591, "highest_NQR_line_MHz": 119}, "S1": {"Vzz_1e21_V_per_m2": 1.92, "asymmetry": 0.55, "Vzz_axis": "along b", "isotope": "33S", "quadrupole_coupling_size_MHz": 3.22, "highest_NQR_line_MHz": 1.69}, "S2": {"Vzz_1e21_V_per_m2": -2.04, "asymmetry": 0.66, "Vzz_axis": "at 86° to its shortest bond (to Hf)", "isotope": "33S", "quadrupole_coupling_size_MHz": 3.43, "highest_NQR_line_MHz": 1.83}, "S3": {"Vzz_1e21_V_per_m2": -2.28, "asymmetry": 0.74, "Vzz_axis": "at 63° to its shortest bond (to Hf)", "isotope": "33S", "quadrupole_coupling_size_MHz": 3.82, "highest_NQR_line_MHz": 2.08}}}, "ground_state": {"method": "r²SCAN+rVV10", "program": "dft", "energy_above_hull_meV_per_atom": 33, "magnetic_order": "none"}, "notes_on_the_results": {"notes": ["By Löwdin's projections, S1's p orbital along the axis of Vzz holds 1.56 electrons, and the two across it 1.59 each on average; S2's p orbital along the axis of Vzz holds 1.62 electrons, and the two across it 1.55 each on average; S3's p orbital along the axis of Vzz holds 1.62 electrons, and the two across it 1.57 each on average. These counts move charge from anions to cations, so they compare only between sites with like neighbours, and to about 0.03 electron. In our tests an imbalance of under 0.2 electron followed the gradient poorly."]}, "run_times": {"this_property": ["r²SCAN+rVV10 single point with electric field gradients (13 atoms, 135 k-points): 11 s on 16 vCPUs (AMD EPYC).", "r²SCAN+rVV10 single point (13 atoms, 135 k-points): 14 s on 16 vCPUs (AMD EPYC).", "Together these used 6.7 vCPU-minutes."]}}